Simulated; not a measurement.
{"formula": "CaMg6MnO8", "space_group": "P4/mmm", "property": "band gap and magnetic moments under pressure", "method": {"name": "r²SCAN+U (U = 1.7 eV on Mn), from cells of slightly less and more volume with the shape and atoms relaxed, at 0 K", "program": "dft", "known_error": "In our tests of r²SCAN on nine mostly stiff crystals without moments, the gap's dE/d ln V was on average 1.0 eV from the measured one and its dE/dP 7 meV per GPa, though a soft crystal's error per GPa can be many times that, and those tests say nothing of a magnet's slopes."}, "notes": ["The remaining notes are on the crystal's structure and ground state.", "In our tests on oxides of divalent Mn or Ni, the gap in r²SCAN with a U was mostly too narrow, by up to 1.8 eV.", "r²SCAN+U can choose the wrong magnetic order, or give one to a crystal that really has none."], "caution": "The crystal's structure or ground state is in some doubt; see the notes after the results.", "structure": {"cell": {"a": 4.349, "c": 8.632}, "sites": [["Ca", "1a", 0, 0, 0], ["Mg", "1b", 0, 0, 0.5], ["Mg", "1d", 0.5, 0.5, 0.5], ["Mg", "4i", 0, 0.5, 0.2593], ["Mn", "1c", 0.5, 0.5, 0], ["O", "2e", 0, 0.5, 0.5], ["O", "2f", 0, 0.5, 0], ["O", "2g", 0, 0, 0.265], ["O", "2h", 0.5, 0.5, 0.2591]], "relaxed_in": "r²SCAN+U (U = 1.7 eV on Mn)", "starting_structure": "a calculated one from the Materials Project"}, "values": {"gap_slope_with_pressure_meV_per_GPa": 26.6, "gap_slope_with_log_volume_eV": -4.08, "least_direct_gap_slope_with_log_volume_eV": null, "log_moment_slope_with_log_volume": 0.09, "hydrostatic_bulk_modulus_GPa": 153}, "ground_state": {"method": "r²SCAN+U", "program": "dft", "energy_above_hull_meV_per_atom": 75, "band_gap_eV": 3.17, "magnetic_order": "antiferromagnetic"}, "notes_on_the_results": {"notes": ["With 2% less and more volume (steps of 0.02 in ln V), and the shape and atoms relaxed, in the same magnetic order, the pressure changes by +3.19 and −2.94 GPa, which is a bulk modulus of 153 GPa. Each 1% of volume changes a by 0.34% and c by 0.33%.", "The r²SCAN+U gap changes by +83 meV when squeezed and by −81 meV when stretched, so dE/d ln V is −4.08 eV and dE/dP is 26.6 meV per GPa.", "The least direct gap is given no slope, since the cell folds the bands of a smaller one.", "The integral of the spin density's size, which is 0.30 μB per atom, changes by −0.18% when squeezed and by +0.18% when stretched, so d ln m/d ln V is 0.09.", "The remaining notes are on the crystal's structure and ground state.", "Learned potentials relaxed some other structures of this formula and put them higher, and DFT didn't calculate them, so one may still be lower."]}, "run_times": {"this_property": ["r²SCAN+U relaxation in a fixed cell, 5 runs (32 atoms, 108 k-points, spin-polarised): from 25 s (1 step) to 55 s (4 steps) on 16 vCPUs (Intel Xeon), summing to 3.3 min.", "r²SCAN+U single point with band energies, 3 runs (32 atoms, 108 k-points, bands at 16 k-points, spin-polarised): 20 to 23 s each on 16 vCPUs, summing to 66 s.", "Together these used 71 vCPU-minutes."]}}